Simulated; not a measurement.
{"formula": "Ag3GeF7", "space_group": "Cm", "property": "quasiparticle band gap", "method": {"name": "G₀W₀ from r²SCAN with the DFT code's correction for the incomplete basis, without phonons or spin–orbit coupling, but for the values that name the coupling", "program": "The DFT code, with the basis correction from", "known_error": "In our tests on 29 compounds of Ag, G₀W₀ from r²SCAN with the basis correction and the self-energy's diagonal alone missed 16 measured band gaps by 0.2 eV on average (by 7% in the median) and by 0.4 at worst, and was too wide in 4 and too narrow in 12. It lay from 0.27 eV below to 0.70 eV above the 13 measured optical gaps, which excitons can lower, and differed from them by 9% in the median. Spin–orbit coupling was included in those tests."}, "notes": ["For the gap with spin–orbit coupling, each band edge is moved as the coupling moves it in r²SCAN.", "Excitons absorb light below this gap: in our calculations on halides by 0.1 eV in a network with a narrow gap, as in PbI₂, and by 0.5 to 2.3 eV where the gap is wide or the complexes are separate, as in NaCl, LiF and Cs₂TiBr₆.", "Coordinates of k are in the reciprocal axes of the conventional cell."], "caution": "The crystal's structure or ground state is in some doubt; see the notes after the results.", "values": {"band_gap_eV": 3.84, "gap_type": "indirect", "valence_top_at": "zone-boundary point k = (1, 0, −0.5)", "conduction_bottom_at": "Γ", "least_direct_gap_eV": 4.16, "least_direct_gap_at": "Γ", "numerical_error_eV": 0.3, "quasiparticle_weight_at_valence_top": 0.75, "quasiparticle_weight_at_conduction_bottom": 0.83, "gap_between_the_same_states_in_r²SCAN_eV": 1.23, "gap_between_the_same_states_with_bare_exchange_eV": 11.1, "band_gap_with_spin_orbit_eV": 3.79, "least_direct_gap_with_spin_orbit_eV": 4.08}, "structure": {"cell": {"a": 7.933, "b": 7.545, "c": 5.74, "beta": 116.8}, "sites": [["Ag", "2a", 0, 0, 0], ["Ag", "4b", 0.0199, 0.2334, 0.4023], ["Ge", "2a", 0.5078, 0, 0.9138], ["F", "2a", -0.0115, 0, 0.6073], ["F", "2a", 0.3855, 0, 0.1173], ["F", "2a", 0.6434, 0, 0.7306], ["F", "4b", 0.1632, 0.3291, 0.1262], ["F", "4b", 0.359, 0.1709, 0.7092]], "relaxed_in": "r²SCAN", "starting_structure": "a calculated one from the Alexandria database"}, "ground_state": {"method": "r²SCAN", "program": "dft", "energy_above_hull_meV_per_atom": 26, "band_gap_eV": 1.23, "magnetic_order": "none"}, "notes_on_the_results": {"notes": ["On 96 k-points, with the screening and the empty bands cut off at 100 eV, G₀W₀'s gap is an unconverged 3.10 eV between the final edge states. Extrapolating the mesh, from 36 and 96 points, changes that by 0.00 eV. The DFT code's own correction for the incomplete basis, taken from two further runs on that finer mesh, one without it and one with it and with the program's own choice of bands and screening cutoff, changes it by +0.75 eV. The numerical error is about ±0.30 eV, mostly from the basis. The basis's share of that error isn't measured for this crystal, but is taken as 40% of the correction, and at least 0.25 eV.", "G₀W₀ more than doubles r²SCAN's gap, so it depends more than usual on that start. In our tests on 14 such crystals (with an extrapolated basis), a start from HSE06 gave 0.1 to 1.3 eV more, with a median of 0.45.", "The compact d levels of Ag converge very slowly with the basis in GW, so where they form a band edge, the gap rests on the DFT code's correction for that basis, and may be off by a few tenths of an eV.", "As is usual, this G₀W₀ takes only the self-energy's diagonal, and linearises the quasiparticle equation. The weights Z are from the runs without the basis correction.", "The DFT code gives the quasiparticle levels and their correction for the basis, and our own scripts extrapolate them in k-points and interpolate them onto a denser mesh of k-points.", "The remaining notes are on the crystal's structure and ground state.", "The crystal's relaxation moved far from the starting structure."]}, "run_times": {"this_property": ["G₀W₀@r²SCAN quasiparticle energies with their ground state (11 atoms, 36 k-points, 408 bands, 100 eV screening cutoff): 42 s on 4 vCPUs (AMD EPYC).", "G₀W₀@r²SCAN quasiparticle energies with their ground state (11 atoms, 96 k-points, 408 bands, 100 eV screening cutoff): 77 s on 16 vCPUs (AMD EPYC).", "r²SCAN single point with band energies, 2 runs (11 atoms, 60 k-points): 10 s (bands at 1 k-point) and 11 s (bands at 39 k-points) on 4 vCPUs (AMD EPYC).", "G₀W₀@r²SCAN quasiparticle energies without the basis correction, with their ground state (11 atoms, 96 k-points, 408 bands, 100 eV screening cutoff): 11 min on 4 vCPUs (Intel Xeon).", "G₀W₀@r²SCAN quasiparticle energies with the basis correction, with their ground state (11 atoms, 96 k-points, 277 bands, 100 eV screening cutoff): 12 min on 4 vCPUs (Intel Xeon).", "r²SCAN+SOC single point with band energies (11 atoms, 60 k-points, with a search for the band edges over many further k-points): 16 s on 16 vCPUs (AMD EPYC).", "Together these used 2.1 vCPU-hours."]}}